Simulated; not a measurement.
{"formula": "YNiSi3", "space_group": "Cmmm", "property": "sound speeds, the Debye temperature, and rough estimates of the thermal conductivity", "method": {"name": "Christoffel's equation for sound, starting from the crystal as relaxed in MS2", "program": "VASP 6.6.1", "run_in": "MS2", "by_quantity": ["Debye temperature, longitudinal speed of sound, transverse speed of sound: MS2, from the elastic constants"], "in_general": "The elastic constants, from strained cells in the ground state's own method, give the speeds and the Debye temperature. Cahill's model gives the conductivity of a glass, and Slack's formula a rough one for the crystal, with no scattering calculated and the anharmonicity guessed from Poisson's ratio. In our test on 51 measured crystals, with r²SCAN's elastic constants, Slack's was typically off by a factor of 2.6, either way. The ground state's own program gives the stresses. Our own scripts fit the elastic constants to them, and apply the published formulas."}, "caution": "Some of these results are doubtful; see the notes after them.", "values": {"longitudinal_sound_speed_of_a_polycrystal_in_km/s": 7.27, "shear_sound_speed_of_a_polycrystal_in_km/s": 4.39, "Debye_mean_of_the_sound_speeds_in_km/s": 4.84, "highest_sound_speed_in_any_direction_in_km/s": 8.2, "lowest_sound_speed_in_any_direction_in_km/s": 4.17, "acoustic_impedance_of_a_polycrystal_in_MRayl": 34.8, "Debye_temperature_from_the_elastic_constants_in_K": 571, "least_lattice_thermal_conductivity_at_300_K_by_Cahill's_model_in_W/(m_K)": 1.15, "lattice_thermal_conductivity_at_300_K_by_Slack's_formula_in_W/(m_K)": null}, "structure": {"cell": {"a": 3.905, "b": 20.887, "c": 3.94}, "sites": [["Y", "4i", 0, 0.1684, 0], ["Ni", "4j", 0, 0.3903, 0.5], ["Si", "4i", 0, 0.4441, 0], ["Si", "4j", 0, 0.0559, 0.5], ["Si", "4j", 0, 0.2821, 0.5]], "relaxed_in": "MS2", "starting_structure": "a calculated one from the Materials Project"}, "notes_on_the_results": {"notes": ["Sound, from the elastic constants by VASP's MS2: in a polycrystal 7.27 km/s lengthwise and 4.39 in shear, from a bulk modulus of 130 GPa, a shear modulus of 92.3 GPa and a density of 4.79 g/cm³. Its acoustic impedance is 34.8 MRayl.", "The three waves' speeds in km/s are 7.27, 4.51 and 4.18 along a; 8.20, 4.51 and 4.17 along b; 6.81, 4.18 and 4.17 along c. Over all directions they range from 4.17 to 8.20.", "Debye temperature: 571 K, from a mean speed of 4.84 km/s, which is over the single crystal's directions and weights the slowest waves most.", "Cahill's model gives 1.15 W/(m K) at 300 K for the conductivity that its lattice would have as a glass, which is roughly the least that it could have.", "In MS2 it is a metal, whose electrons carry and scatter heat, so Slack's estimate is left out.", "A strain moves atoms by up to 0.12 Å, so a constant may depend on the strain's size."]}, "run_times": {"this_calculation": ["The learned potential PET-OMat, finite-difference Hessian to precondition DFT's relaxation, 7 runs (10 atoms): 8 to 13 s each on 4 vCPUs (AMD EPYC), summing to 78 s.", "VASP, MS2 relaxation in a fixed cell for the elastic constants, 7 runs (10 atoms, 15×15×15 k-mesh): from 82 min to 2.9 h (both of those: 3 steps) on 32 vCPUs, summing to 14 h.", "VASP, MS2 single point for the elastic constants (10 atoms, 15×15×15 k-mesh): 28 min on 16 vCPUs (AMD EPYC).", "Together these used 455 vCPU-hours."]}}